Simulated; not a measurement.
{"formula": "AgAl0.233Sc0.767O2", "space_group": "R-3m", "property": "random alloy", "of": {"alloy": "AgAl1-xScxO2", "x": 0.767}, "method": {"name": "r²SCAN on a special quasirandom cell of 120 atoms, at 0 K and without the entropy of mixing; the gap is HSE06's without spin–orbit coupling, self-consistent on one k-point, plus what a dense mesh adds in the end members, and with degenerate band edges averaged", "program": "The DFT code, and icet 4.0 for the arrangement", "known_error": "In our tests on 80 compounds of Cu or Ag, HSE06 missed the measured gap by 0.35 eV on average, and was usually too narrow."}, "notes": ["The distances are means over each shared site's 6 nearest atoms.", "Our list of phases has no other structure of this formula, so none was compared.", "Coordinates of k are in the reciprocal axes of the conventional cell."], "caution": "Some of these results are doubtful; see the notes after them.", "values": {"band_gap_eV": 3.34, "band_gap_with_spin_orbit_eV": 3.33, "gap_type": null, "bowing_at_this_x_eV": null, "end_members_gaps_in_this_structure_eV": {"AgAlO2": 2.8, "AgScO2": 3.51}, "mixing_energy_meV_per_atom": 24.6, "interaction_parameter_eV_per_shared_site": 0.55, "formation_energy_eV_per_atom": -2.4, "density_g_per_cm3": 5.73, "volume_Å3_per_atom": 13.09, "volume_above_vegards_law_percent": -0.1, "mean_nearest_neighbour_distances_Å": {"Al–O": 1.95, "Sc–O": 2.11}}, "structure": {"cell": {"a": 3.129, "c": 18.535}, "sites": [["Ag", "3a", 0, 0, 0], [{"Al": 0.233, "Sc": 0.767}, "3b", 0, 0, 0.5], ["O", "6c", 0, 0, 0.1123]], "relaxed_in": "r²SCAN", "starting_structure": "one between the relaxed AgAlO2 and AgScO2, both begun in the structure of AgAlO2, which is a calculated one from the Materials Cloud three-dimensional crystals database, as copied in the data set Massive Atomic Diversity"}, "ground_state": {"method": "r²SCAN", "program": "dft", "energy_above_hull_meV_per_atom": 25}, "notes_on_the_results": {"notes": ["The valence top has only 3% of its weight near k = (0.09, 0.45, 1), unlike an end member's, so the gap counts as neither direct nor indirect. It may be narrower in a larger cell.", "The bowing has no value, since a band edge is unlike the end members'. Taken as they stand, the gaps would give 1.07 eV.", "That figure is of the gap from near k = (0.09, 0.45, 1) to Γ, which is 2.80 eV in AgAlO2 and 3.75 in AgScO2.", "The structure is the supercell's average, in AgAlO2's symmetry, and the atoms lie up to 0.26 Å from its sites. A learned potential took the relaxation's first steps, and DFT finished it.", "The formation energy is relative to fcc Ag, hcp Sc (ferromagnetic in r²SCAN, unlike the real metal; the moments lower it by about 40 meV per atom), fcc Al and O₂ molecules."]}, "run_times": {"this_property": ["r²SCAN single point, 7 runs (4 atoms): from 4 s to 7 s (both of those: 196 k-points, spin-polarised) on 4 vCPUs (AMD EPYC), summing to 39 s.", "r²SCAN relaxation, 4 runs (4 atoms): from 4 s (108 k-points, 2 steps) to 6 s (100 k-points, 6 steps) on 4 vCPUs (AMD EPYC), summing to 21 s.", "r²SCAN relaxation (120 atoms, 2×2×2 k-mesh, 4 steps): 1.9 min on 16 vCPUs (AMD EPYC).", "r²SCAN single point with band energies, 6 runs (4 atoms): from 4 s (256 k-points, bands at 155 k-points) to 6 s (196 k-points, bands at 151 k-points) on 4 vCPUs (AMD EPYC), summing to 27 s.", "r²SCAN single point with band energies (120 atoms, 1 k-point, bands at 13 k-points): 1.7 min on 16 vCPUs (AMD EPYC).", "The learned potential PET-MAD, first guess at the structure, which DFT may not use (4 atoms): 11 s on 4 vCPUs (AMD EPYC).", "The learned potential PET-MAD, relaxations of the shaken end members, with the choice of their supercell (120 atoms): 65 s on 4 vCPUs (AMD EPYC).", "HSE06 single point with band energies, 4 runs (4 atoms, bands at 5 k-points): from 8 s (256 k-points) to 11 s (30 k-points) on 16 vCPUs (AMD EPYC), summing to 37 s.", "icet and the learned potential PET-MAD, search for a special quasirandom structure, and its relaxation to start DFT from (120 atoms): 64 s on 4 vCPUs (AMD EPYC).", "r²SCAN+SOC single point with band energies, 2 runs (4 atoms, 30 k-points, bands at 5 k-points): 6 to 7 s each on 4 vCPUs (AMD EPYC).", "HSE06 single point with unfolded bands (120 atoms, 1 k-point, bands at 4 k-points): 41 min on 16 vCPUs (AMD EPYC).", "Together these used 12 vCPU-hours.", "Its runs, timed or not, include those on its pure end members."]}}